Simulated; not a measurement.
{"formula": "Hf3Zr3CuSb2", "space_group": "P-62m", "property": "electric field gradients and quadrupole couplings", "method": {"name": "r²SCAN", "program": "dft", "known_error": "In our tests on 74 crystals, 83 quadrupole couplings of various elements lay typically 10% from the measured ones, and within 25% four times in five, though small ones can be far off."}, "notes": ["The gradients are for atoms at rest. Vzz is the tensor's principal value of largest size. A coupling is the size of eQVzz/h, for the isotope's tabulated quadrupole moment Q (Stone, IAEA, INDC(NDS)-0833, 2021).", "Spin–orbit coupling is left out, which can move the gradients at and beside Hf and Sb. In our tests it moved some heavy elements' by next to nothing, and Bi's in Bi₂Se₃ by over half."], "caution": "Some of these results are doubtful; see the notes after them.", "structure": {"cell": {"a": 7.658, "c": 3.752}, "sites": [["Hf", "3f", 0.2391, 0, 0], ["Zr", "3g", 0.5974, 0, 0.5], ["Cu", "1b", 0, 0, 0.5], ["Sb", "2c", "1/3", "2/3", 0]], "relaxed_in": "r²SCAN", "starting_structure": "a calculated one from the Open Quantum Materials Database"}, "values": {"sites": {"Hf": {"Vzz_1e21_V_per_m2": 7.39, "asymmetry": 0.33, "isotope": "177Hf", "quadrupole_coupling_size_MHz": 602, "highest_NQR_line_MHz": 128}, "Zr": {"Vzz_1e21_V_per_m2": -6.1, "asymmetry": 0.83, "isotope": "91Zr", "quadrupole_coupling_size_MHz": 26.0, "highest_NQR_line_MHz": 7.06}, "Cu": {"Vzz_1e21_V_per_m2": 0.17, "asymmetry": 0.0, "Vzz_axis": "along c", "isotope": "63Cu", "quadrupole_coupling_size_MHz": 0.901, "highest_NQR_line_MHz": 0.45}, "Sb": {"Vzz_1e21_V_per_m2": 1.1, "asymmetry": 0.0, "isotope": "121Sb", "quadrupole_coupling_size_MHz": 14.5, "highest_NQR_line_MHz": 4.34}}}, "ground_state": {"method": "r²SCAN", "program": "dft", "energy_above_hull_meV_per_atom": 0, "magnetic_order": "none"}, "notes_on_the_results": {"notes": ["By Löwdin's projections, Cu's d orbitals hold 9.53 electrons, and dxy + dx²−y² − (dxz + dyz)/2 − dz² is +0.05, with z along the axis of Vzz. These counts move charge from anions to cations, so they compare only between sites with like neighbours, and to about 0.03 electron. A positive imbalance makes Vzz more positive, but uneven p orbitals, which aren't counted, often outweigh it.", "At Hf, Zr and Sb, a coarser mesh of k-points may change the gradient by up to a quarter, or by 0.04 × 10²¹ V/m² where it is small.", "Where the asymmetry is near 1, Vzz's sign and axis say little."]}, "run_times": {"this_property": ["r²SCAN single point with electric field gradients (9 atoms, 2,662 k-points): 30 s on 16 vCPUs (AMD EPYC).", "r²SCAN single point with electric field gradients (9 atoms, 1,377 k-points): 70 s on 4 vCPUs (AMD EPYC).", "r²SCAN single point (9 atoms, 637 k-points): 50 s on 4 vCPUs (AMD EPYC).", "Together these used 16 vCPU-minutes."]}}